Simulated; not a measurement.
{"formula": "SrSn4Te5", "space_group": "Immm", "property": "refractive index and optical absorption", "method": {"name": "r²SCAN+rVV10 by independent particles, moved to HSE06's gap, without excitons, local fields, phonons or spin–orbit coupling", "program": "dft", "known_error": "In our tests on 54 crystals with direct gaps over 1.2 eV, it missed the refractive index measured below the gap by 3% on average, while Abbe numbers were about a quarter too high, and absorption near the edge was often only half the measured."}, "notes": ["If p, d or f levels of Te form a band edge, spin–orbit coupling mixes them, which can shrink the spread between polarisations.", "Coordinates of k are in the reciprocal axes of the conventional cell.", "The remaining notes are on the crystal's structure and ground state.", "The ground state's two gaps alone don't show whether spin–orbit coupling has inverted the bands.", "Without spin–orbit coupling, a narrow gap in r²SCAN+rVV10 of a compound of Sb, Te, Hg or Tl can be too wide as well as too narrow.", "With spin–orbit coupling a gap in r²SCAN+rVV10 is usually too narrow, unless the bands are inverted, so it needn't be nearer the real one than the gap without."], "caution": "Some of these results are doubtful; see the notes after them.", "values": {"refractive_index_at_long_wavelengths": 5.13, "electronic_permittivity": 26.3, "refractive_index_at_589_nm": 3.73, "refractive_index_at_589_nm_by_polarisation": {"along a": 3.8, "along b": 3.37, "along c": 4.18}, "birefringence_at_long_wavelengths": 0.786, "birefringence_at_589_nm": 0.816, "abbe_number": null, "onset_of_direct_absorption_at_1_per_μm_eV": 0.83, "onset_above_band_gap_eV": 0.14, "onset_of_direct_absorption_at_10_per_μm_eV": 1.2, "direct_absorption_at_589_nm_per_μm": 100, "efficiency_of_an_ideal_solar_cell_0.5_μm_thick_by_direct_absorption_percent": 20.8}, "structure": {"cell": {"a": 4.526, "b": 6.401, "c": 22.737}, "sites": [["Sr", "2a", 0, 0, 0], ["Sn", "4i", 0, 0, 0.2024], ["Sn", "4i", 0, 0, 0.3989], ["Te", "2d", 0.5, 0, 0.5], ["Te", "4j", 0.5, 0, 0.1054], ["Te", "4j", 0.5, 0, 0.3013]], "relaxed_in": "r²SCAN+rVV10", "starting_structure": "a calculated one from the Alexandria database"}, "ground_state": {"method": "r²SCAN+rVV10", "program": "dft", "energy_above_hull_meV_per_atom": 28, "magnetic_order": "none"}, "notes_on_the_results": {"notes": ["Every transition is moved up by 0.20 eV, which makes the least direct gap 0.74 eV, as in HSE06. The band gap in HSE06 is 0.69 eV, and without phonons nothing is absorbed between the two.", "The transition across r²SCAN+rVV10's least direct gap, at a point near k = (0, 0.45, 0), is allowed: its Kane energy 2|p|²/m is 3.53 eV, as a mean over polarisations (0.00 along a, 11 along b and 0.00 along c). Another strong transition lies only 0.08 eV higher, and isn't counted.", "Some polarisation reaches 1 per μm at 0.75 eV, and at 1.00 eV all of them do, a spread of 0.24 eV. By axis, it is first reached at 1.00 eV along a, 0.75 eV along b and 0.92 eV along c.", "Up to 8 eV, the mean ε₂, smoothed, has a peak of 52 at 1.9 eV.", "Light of 589 nm lies above the direct gap, so the index there is the real part of a complex one, which we haven't tested and which can change fast with the wavelength. The mean index doesn't rise from 656 nm to 486, where it is 6.09 and 3.33, so it has no Abbe number.", "Sunlight (AM1.5G) offers 61.0 mA/cm² above the band gap of 0.69 eV, of which a film 500 nm thick on a mirror, with no reflection at its front, absorbs 55.2 by direct transitions. With only the radiative loss of a perfect absorber with that gap, a film's efficiency would be 20.8%.", "Spin–orbit coupling, which is left out, narrows the least direct gap by 0.25 eV, and may move the onsets by as much. A solar cell's efficiency could be far from this one.", "The onsets share the error of HSE06's gap. In our tests on 27 semiconductors to which it gave under 1 eV, HSE06 missed the measured gap by 0.2 eV on average."]}, "run_times": {"this_property": ["HSE06 single point with band energies (10 atoms, 64 k-points, bands at 10 k-points): 48 s on 16 vCPUs (AMD EPYC).", "r²SCAN+rVV10 single point with independent-particle optics, 2 runs (10 atoms, 96 k-points): 34 s (1 k-point for the optics, 22 empty bands) and 19 min (62 empty bands) on 4 vCPUs (AMD EPYC).", "Together these used 93 vCPU-minutes."]}}